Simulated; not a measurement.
{"formula": "PtTeSe", "space_group": "P-3m1", "property": "random alloy", "of": {"alloy": "Pt(Te1-xSex)2", "x": 0.5}, "method": {"name": "r²SCAN+rVV10 on a special quasirandom cell of 75 atoms, at 0 K and without the entropy of mixing", "program": "The DFT code, and icet 4.0 for the arrangement", "known_error": "We have no test on such alloys, and in our tests on eight alloys of two metals, the mixing energy missed the measured or fitted one by 17 meV per atom on average, and by 48 in Cu–Au."}, "notes": ["Those differ slightly, which adds to the error of any difference between the runs, and can by itself fail a check.", "Neither end member was found to have moments, and the cell was calculated without spin.", "The distances are means over each shared site's 3 nearest atoms.", "The formation energy is relative to fcc Pt, trigonal Se and trigonal Te."], "structure": {"cell": {"a": 3.889, "c": 5.305}, "sites": [["Pt", "1a", 0, 0, 0], [{"Te": 0.5, "Se": 0.5}, "2d", "1/3", "2/3", 0.2507]], "relaxed_in": "r²SCAN+rVV10", "starting_structure": "one between the relaxed PtTe2 and PtSe2, both begun in the structure of PtTe2, which is a measured one from the Crystallography Open Database"}, "values": {"mixing_energy_meV_per_atom": 23.5, "interaction_parameter_eV_per_shared_site": 0.141, "formation_energy_eV_per_atom": -0.411, "density_g_per_cm3": 9.6, "volume_Å3_per_atom": 23.16, "volume_above_vegards_law_percent": 0.5, "mean_nearest_neighbour_distances_Å": {"Pt–Te": 2.67, "Pt–Se": 2.55}}, "ground_state": {"method": "r²SCAN+rVV10", "program": "dft", "energy_above_hull_meV_per_atom": 23}, "notes_on_the_results": {"notes": ["The mixing energy takes the end members on the cell's own k-points, and would be 23.6 meV per atom with them on their usual meshes. In our tests on small cells of metals, the k-points left errors of up to 4 meV per atom in the mixing energy.", "The structure is the supercell's average, in PtTe2's symmetry, and the atoms lie up to 0.17 Å from its sites. A learned potential took the relaxation's first steps, and DFT finished it.", "Another structure of this formula, one from the Materials Project in space group P3m1, lies 9 meV per atom below the crystal. That structure has a formation energy of −0.421 eV per atom and 22.7 Å³ per atom, and is listed with 3 atoms in its primitive cell. On its own mesh of k-points, that structure's gap is zero in r²SCAN+rVV10."]}, "run_times": {"this_property": ["r²SCAN+rVV10 single point, 13 runs (3 atoms): from 4 s (144 k-points, spin-polarised) to 15 s (1,600 k-points) on 4 vCPUs, summing to 98 s.", "r²SCAN+rVV10 single point (75 atoms, 64 k-points): 5.9 min on 16 vCPUs (AMD EPYC).", "r²SCAN+rVV10 relaxation, 7 runs (3 atoms): from 7 s (245 k-points, 6 steps) to 58 s (3,757 k-points, 6 steps) on 4 vCPUs, summing to 1.9 min.", "r²SCAN+rVV10 relaxation, 2 runs: 14 s (3 atoms, 3,888 k-points, 6 steps) and 2.8 min (75 atoms, 2×2×2 k-mesh, 7 steps) on 16 vCPUs (AMD EPYC).", "r²SCAN+rVV10 single point with band energies, 4 runs (3 atoms): from 4 s (25 k-points, bands at 6 k-points) to 11 s (864 k-points, bands at 389 k-points) on 4 vCPUs (AMD EPYC), summing to 29 s.", "r²SCAN+rVV10 single point with band energies (3 atoms, 864 k-points, bands at 1,251 k-points): 11 s on 16 vCPUs (AMD EPYC).", "r²SCAN+rVV10 single point with density of states (3 atoms, 2,156 k-points): 14 s on 4 vCPUs (Intel Xeon Platinum 8488C).", "r²SCAN+rVV10+SOC single point with density of states (3 atoms, 2,156 k-points): 9 s on 16 vCPUs (AMD EPYC).", "The learned potential PET-MAD, first guess at the structure, which DFT may not use (3 atoms): 10 s on 4 vCPUs (AMD EPYC).", "The learned potential PET-MAD, relaxations of the shaken end members, with the choice of their supercell (75 atoms): 42 s on 4 vCPUs (AMD EPYC).", "HSE06 single point with band energies (3 atoms, 240 k-points, bands at 6 k-points): 48 s on 16 vCPUs (AMD EPYC).", "HSE06 single point with band energies, 2 runs (3 atoms, bands at 6 k-points): 9 s (25 k-points) and 12 s (245 k-points) on 16 vCPUs (AMD EPYC).", "icet and the learned potential PET-MAD, search for a special quasirandom structure, and its relaxation to start DFT from (75 atoms): 59 s on 4 vCPUs (AMD EPYC).", "r²SCAN+rVV10+SOC single point with band energies (3 atoms, 25 k-points, bands at 6 k-points): 7 s on 4 vCPUs (AMD EPYC).", "Together these used 3.2 vCPU-hours.", "Of these, the runs added for a random alloy's supercell (methods run: r²SCAN+rVV10, a learned potential, HSE06, r²SCAN+rVV10+SOC) used 3.1 vCPU-hours.", "A calculation may also rest on runs that weren't added for it.", "Its runs, timed or not, include those on its pure end members."]}}